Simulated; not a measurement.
{"formula": "C11H13FO4", "space_group": "C2", "property": "effective masses", "method": {"name": "r²SCAN+rVV10 without spin–orbit coupling or phonons, as the bare bands' conductivity masses, averaged over each edge's carriers at 300 K", "program": "The DFT code and BoltzTraP2 26.3.1"}, "notes": ["A carrier's mass is the harmonic mean over directions.", "The distance to the next band is the least at one k-point, among the states within 0.1 eV of the edge.", "Values are capped at 50 mₑ. A heavier mass is only rough, and the interpolation's noise can make it far too light.", "Coordinates of k are in the reciprocal axes of the conventional cell.", "The remaining notes are on the crystal's structure and ground state.", "In a crystal of molecules, the gap in r²SCAN+rVV10 was typically 35 to 45% narrower than by G₀W₀ in our tests."], "values": {"electron_mass_mₑ": 6.8, "electron_masses_by_direction_mₑ": {"along b": 2.8, "along a": 12, "normal to the ab plane": "over 50"}, "electron_density_of_states_mass_mₑ": 8.9, "effective_density_of_conduction_states_at_300_K_per_cm3": 6.7e+20, "conduction_bottom_at": "near k = (0.94, 0.42, −0.47)", "distance_to_the_next_conduction_band_eV": 0.08, "hole_mass_mₑ": 8.2, "hole_masses_by_direction_mₑ": {"along b": 3.0, "at 6° from the normal to the ab plane": 39, "at 6° from a": "over 50"}, "hole_density_of_states_mass_mₑ": 11, "effective_density_of_valence_states_at_300_K_per_cm3": 9.2e+20, "valence_top_at": "zone-boundary point k = (0.5, 0.5, 0)", "distance_to_the_next_valence_band_eV": 0.0}, "structure": {"cell": {"a": 13.048, "b": 5.018, "c": 15.247, "beta": 101.68}, "sites": [["C", "4c", 0.0418, 0, 0.3972], ["C", "4c", 0.0655, 0.8098, 0.3388], ["C", "4c", 0.0997, 0.2188, 0.8334], ["C", "4c", 0.1198, 0.1783, 0.4354], ["C", "4c", 0.1513, 0.7087, 0.1497], ["C", "4c", 0.1625, 0.7889, 0.3151], ["C", "4c", 0.1803, 0.5936, 0.2451], ["C", "4c", 0.1819, 0.0083, 0.8296], ["C", "4c", 0.2185, 0.5398, 0.0996], ["C", "4c", 0.2186, 0.1617, 0.4146], ["C", "4c", 0.2393, 0.9699, 0.3547], ["H", "4c", 0.0206, 0.5222, 0.0996], ["H", "4c", 0.0367, 1.0075, 0.5897], ["H", "4c", 0.0186, 0.0262, 0.9092], ["H", "4c", 0.0382, 0.2042, 0.7731], ["H", "4c", 0.1035, 0.3313, 0.4809], ["H", "4c", 0.1344, 0.4171, 0.8348], ["H", "4c", 0.1303, 0.2794, 0.0189], ["H", "4c", 0.1356, 0.4099, 0.249], ["H", "4c", 0.1483, 0.8105, 0.8345], ["H", "4c", 0.1765, 0.9161, 0.1508], ["H", "4c", 0.1842, 0.4593, 0.6625], ["H", "4c", 0.2325, 0.6389, 0.0391], ["H", "4c", 0.2209, 0.8014, 0.5558], ["O", "4c", 0.0435, 0.707, 0.1111], ["O", "4c", 0.0559, 0.197, 0.912], ["O", "4c", 0.1733, 0.2849, 0.0793], ["O", "4c", 0.211, 0.0334, 0.7437], ["F", "4c", 0.011, 0.6371, 0.6978]], "relaxed_in": "r²SCAN+rVV10", "starting_structure": "a measured one from the Crystallography Open Database"}, "ground_state": {"method": "r²SCAN+rVV10", "program": "dft", "energy_above_hull_meV_per_atom": 228, "magnetic_order": "none"}, "notes_on_the_results": {"notes": ["The conduction band comes within 0.02 eV of its bottom at the zone-boundary point k = (0.5, 0.5, 0) too.", "Electrons, whose edge lies at a point near k = (0.94, 0.42, −0.47): 2.80 mₑ along b, 11.7 along a and 3500 normal to the ab plane, with a harmonic mean of 6.78. Their band comes within 0.02 eV of that edge at the zone-boundary point k = (0.5, 0.5, 0), where the gap counts as direct. Their density-of-states mass, with all bands and valleys, is 8.89 mₑ. At the edge's own wavevector, the next band lies 0.28 eV higher. Among the states within 0.1 eV of the edge, that vertical distance falls to about 0.08 eV.", "Holes, whose edge lies at the zone-boundary point k = (0.5, 0.5, 0): 2.98 mₑ along b, 38.9 at 6° from the normal to the ab plane and 190 at 6° from a, with a harmonic mean of 8.19. Their density-of-states mass, with all bands and valleys, is 11.1 mₑ. At the edge's own wavevector, the next band lies 0.04 eV lower. Among the states within 0.1 eV of the edge, that vertical distance falls to zero."], "on_the_method": {"known_error": "We have no test on crystals of molecules or on bands as narrow as its electrons' and holes', whose masses depend strongly on the functional, and whose real carriers often hop as small polarons."}}, "run_times": {"this_property": ["r²SCAN+rVV10 single point with band energies, 6 runs (58 atoms, 24 k-points): from 8 s (bands at 7 k-points) to 2.1 min (bands at 320 k-points) on 16 vCPUs, summing to 4.9 min.", "BoltzTraP2, band interpolation and Boltzmann transport (58 atoms, 7 bands, 196 irreducible k-points): 4 s on 4 vCPUs (AMD EPYC).", "Together these used 79 vCPU-minutes."]}}